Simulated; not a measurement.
{"formula": "Tl4SiSe4", "space_group": "C2/c", "property": "spin–orbit splittings at the band edges", "method": {"name": "r²SCAN with spin–orbit coupling", "program": "dft", "known_error": "In our tests on 11 semiconductors with no atom heavier than tellurium, r²SCAN's split-off energies were typically 5% under the measured ones (in Carrier and Wei, arXiv:cond-mat/0403409), while its gaps are usually too narrow, and its spin splittings have had only one test against measurement (Sakano et al., arXiv:1205.3005)."}, "notes": ["The bands, and so the gap, were made self-consistent with spin–orbit coupling, with no atom moved.", "The crystal has an inversion, which with time reversal keeps every level twofold, so no band's spins are split.", "Coordinates of k are in the reciprocal axes of the conventional cell.", "The remaining notes are on the crystal's structure and ground state.", "The gap in r²SCAN+rVV10 is typically 20 to 30% too narrow, by our tests.", "With spin–orbit coupling a gap in r²SCAN+rVV10 is usually too narrow, so it needn't be nearer the real one than the gap without."], "caution": "The crystal's structure or ground state is in some doubt; see the notes after the results.", "structure": {"cell": {"a": 11.65, "b": 7.296, "c": 24.873, "beta": 99.76}, "sites": [["Tl", "4a", 0, 0, 0], ["Tl", "4e", 0, 0.1673, 0.25], ["Tl", "8f", 0.1096, 0.2202, 0.8209], ["Tl", "8f", 0.1916, 0.4606, 0.5006], ["Tl", "8f", 0.1914, 0.1303, 0.6648], ["Si", "8f", 0.063, 0.3786, 0.1235], ["Se", "8f", 0.0165, 0.3528, 0.5768], ["Se", "8f", 0.0981, 0.1987, 0.3811], ["Se", "8f", 0.1496, 0.4557, 0.2097], ["Se", "8f", 0.1953, 0.2238, 0.083]], "relaxed_in": "r²SCAN+rVV10", "starting_structure": "a calculated one from the Materials Project"}, "values": {"r²SCAN_gap_without_the_coupling_eV": 1.55, "r²SCAN_gap_with_the_coupling_eV": 1.35, "valence_top_at": "zone-boundary point k = (1, 0, 0)", "conduction_bottom_at": "zone-boundary point k = (0.5, 0.5, 0)", "valence_spin_splitting_meV": 0, "valence_spin_splitting_coefficient_α_eV_Å": 0, "conduction_spin_splitting_meV": 0, "conduction_spin_splitting_coefficient_α_eV_Å": 0}, "measured": ["Measured on Tl4SiSe4 (phase not stated): band gap 1.7 eV."], "ground_state": {"method": "r²SCAN+rVV10", "program": "dft", "energy_above_hull_meV_per_atom": 0, "magnetic_order": "none"}, "notes_on_the_results": {"notes": ["Without the coupling, neither edge is a threefold level that lies clear of the other bands, so no split-off energy is given.", "The remaining notes are on the crystal's structure and ground state.", "The ground state's band edges weren't searched for again with spin–orbit coupling, so its gap with that may be too wide."]}, "run_times": {"this_property": ["r²SCAN single point (36 atoms, 12 k-points): 79 s on 4 vCPUs (Intel Xeon).", "r²SCAN single point (36 atoms, 48 k-points): 27 s on 16 vCPUs (Intel Xeon).", "r²SCAN single point with band energies, 2 runs (36 atoms, 12 k-points): 15 s (bands at 12 k-points) and 63 s (bands at 40 k-points) on 16 vCPUs (Intel Xeon).", "r²SCAN+SOC single point with band energies (36 atoms, 12 k-points, with a search for the band edges over many further k-points): 93 s on 16 vCPUs (Intel Xeon).", "Together these used 58 vCPU-minutes."]}}